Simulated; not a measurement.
{"formula": "Cs3Pb2Br9", "space_group": "P-3m1", "property": "electric field gradients and quadrupole couplings", "method": {"name": "r²SCAN+rVV10", "program": "dft", "known_error": "In our tests on 74 crystals, 83 quadrupole couplings of various elements lay typically 10% from the measured ones, and within 25% four times in five, though small ones can be far off."}, "notes": ["The gradients are for atoms at rest. Vzz is the tensor's principal value of largest size. A coupling is the size of eQVzz/h, for the isotope's tabulated quadrupole moment Q (Stone, IAEA, INDC(NDS)-0833, 2021). A site's number counts its element's sites in the structure's order.", "Spin–orbit coupling is left out, which can move the gradients at and beside Pb. In our tests it moved some heavy elements' by next to nothing, and Bi's in Bi₂Se₃ by over half.", "We haven't compared a gradient at Pb with measurement, so the known error doesn't cover it."], "caution": "Some of these results are doubtful; see the notes after them.", "structure": {"cell": {"a": 7.831, "c": 9.661}, "sites": [["Cs", "1a", 0, 0, 0], ["Cs", "2d", "1/3", "2/3", 0.3413], ["Pb", "2d", "1/3", "2/3", 0.8112], ["Br", "3e", 0.5, 0, 0], ["Br", "6i", 0.1627, 0.8373, 0.6612]], "relaxed_in": "r²SCAN+rVV10", "starting_structure": "a calculated one from the Alexandria database"}, "values": {"sites": {"Cs1": {"Vzz_1e21_V_per_m2": -1.33, "asymmetry": 0.0, "isotope": "133Cs", "quadrupole_coupling_size_MHz": 0.11, "highest_NQR_line_MHz": 0.024}, "Cs2": {"Vzz_1e21_V_per_m2": 1.14, "asymmetry": 0.0, "isotope": "133Cs", "quadrupole_coupling_size_MHz": 0.095, "highest_NQR_line_MHz": 0.02}, "Pb": {"Vzz_1e21_V_per_m2": -0.2, "asymmetry": 0.0}, "Br1": {"Vzz_1e21_V_per_m2": 34.3, "asymmetry": 0.02, "Vzz_axis": "towards a neighbouring Pb", "isotope": "79Br", "quadrupole_coupling_size_MHz": 256, "highest_NQR_line_MHz": 128}, "Br2": {"Vzz_1e21_V_per_m2": 32.2, "asymmetry": 0.01, "Vzz_axis": "towards a neighbouring Pb", "isotope": "79Br", "quadrupole_coupling_size_MHz": 240, "highest_NQR_line_MHz": 120}}}, "ground_state": {"method": "r²SCAN+rVV10", "program": "dft", "energy_above_hull_meV_per_atom": 25, "magnetic_order": "none"}, "notes_on_the_results": {"notes": ["By Löwdin's projections, Br1's p orbital along the axis of Vzz holds 1.56 electrons, and the two across it 1.89 each on average; Br2's p orbital along the axis of Vzz holds 1.57 electrons, and the two across it 1.87 each on average. These counts move charge from anions to cations, so they compare only between sites with like neighbours, and to about 0.03 electron. In our tests such counts followed large changes of a gradient, but not always those of about 10%.", "At Cs1, Cs2 and Pb, a coarser mesh of k-points may change the gradient by up to a quarter, or by 0.04 × 10²¹ V/m² where it is small.", "The remaining notes are on the crystal's structure and ground state.", "The ground state's bands, in r²SCAN+rVV10, touch or overlap only slightly, and that functional can close a real gap."]}, "run_times": {"this_property": ["r²SCAN+rVV10 single point with electric field gradients, 2 runs (14 atoms): 7 s (448 k-points) and 16 s (240 k-points) on 16 vCPUs.", "r²SCAN+rVV10 single point (14 atoms, 240 k-points): 23 s on 16 vCPUs (Intel Xeon).", "Together these used 12 vCPU-minutes."]}}